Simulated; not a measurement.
{"formula": "AuTa2S4", "space_group": "Imm2", "property": "relaxed structure and formation energy", "method": {"name": "r²SCAN", "program": "dft", "known_error": "On compounds other than oxides and halides in our tests, it missed measured formation enthalpies by 0.06 eV per atom and volumes by 1.6% on average. Its competing phases and elements may have used any of our builds. Put on one zero, their energies agreed within 0.13 meV per atom in nine of ten, but about one magnetic run in fifty ended in another state."}, "notes": ["A learned potential took the relaxation's first steps, and DFT finished it. No distortion of lower symmetry was looked for, except any that an order of spins or orbitals brings, so the crystal may be unstable against one.", "The values with spin–orbit coupling rest on a further run, with no atom moved. All the others leave it out.", "The hull is built from a list of measured and predicted phases of these elements, in the same method. Most of those were relaxed by a learned potential and then loosely by DFT, which in a few left the potential's cell as it was.", "In our tests the cohesive energies of 22 transition metals missed by 0.4 eV per atom on average, and a compound carries its elements' errors in proportion.", "The states at the Fermi level are averaged over about 0.1 eV.", "A label such as S1 counts that element's sites, in the structure's order.", "The formation energy is relative to fcc Au, bcc Ta and orthorhombic S₈.", "Our list of phases has no other structure of this formula, so none was compared."], "values": {"formation_energy_eV_per_atom": -1.008, "energy_above_hull_meV_per_atom": 21, "cohesive_energy_eV_per_atom": 5.46, "band_gap_eV": 0.0, "states_at_fermi_level_per_eV_per_atom": 0.46, "unenhanced_sommerfeld_coefficient_mJ_per_K2_per_mol_of_atoms": 1.08, "density_g_per_cm3": 7.65, "volume_Å3_per_atom": 21.31, "magnetic_order": "none", "formation_energy_with_spin_orbit_eV_per_atom": -0.998, "band_gap_with_spin_orbit_eV": 0.0, "states_at_fermi_level_with_spin_orbit_per_eV_per_atom": 0.45, "dimensions_of_bonding": 3, "is_polar": true, "nearest_neighbours_Å": {"Au–S": 2.29, "Ta–S": 2.46}, "neighbours": {"Au": "2 S at 2.29 Å (179° apart)", "Ta": "6 S (3 at 2.46 and 3 at 2.47 Å) and 6 Ta (2 at 3.35 and 4 at 3.36 Å) [TaS₆ trigonal prism]", "S1": "1 Au at 2.29 Å and 3 Ta at 2.47 Å", "S2": "3 Ta at 2.46 Å"}, "shortest_distances_of_other_pairs_Å": {"Au–Au": 3.35}, "lowest_mixture_of_other_formulas": [{"formula": "AuTaS2", "space_group": "P6_3/mmc", "share_of_atoms": 0.571, "formation_energy_eV_per_atom": -0.902, "structure_is_by_analogy": true}, {"formula": "TaS2", "space_group": "P6_3/mmc", "share_of_atoms": 0.429, "formation_energy_eV_per_atom": -1.2, "structure_is_from": "the Materials Project"}], "energy_above_that_mixture_meV_per_atom": 21}, "structure": {"cell": {"a": 3.353, "b": 15.282, "c": 5.821}, "sites": [["Au", "2a", 0, 0, 0], ["Ta", "4d", 0, 0.2497, 0.3318], ["S", "4d", 0, 0.1496, -0.0018], ["S", "4d", 0, 0.3494, -0.001]], "relaxed_in": "r²SCAN", "before_relaxation": {"source": "a calculated one, made by putting other elements into a structure from the Materials Project or the Crystallography Open Database and relaxing it with the learned potential PET-OMat", "space_group": "Imm2", "cell": {"a": 3.355, "b": 15.458, "c": 5.837}, "sites": [["Au", "2a", 0, 0, 0], ["Ta", "4d", 0, 0.2496, 0.3342], ["S", "4d", 0, 0.1499, 0], ["S", "4d", 0, 0.3491, 0.0014]]}}, "notes_on_the_results": {"notes": ["Through its 6 S, Ta shares edges with 6 Ta. That count leaves out Au.", "No lower state came from starting with parallel or opposed spins."]}, "run_times": {"relaxation_and_ground_state": ["r²SCAN single point, 8 runs (7 atoms): from 9 s (240 k-points, light settings) to 22 s (240 k-points, spin-polarised, light settings) on 4 vCPUs (AMD EPYC), summing to 2.2 min.", "r²SCAN single point, 4 runs (14 atoms, spin-polarised, light settings): from 13 s (120 k-points) to 18 s (144 k-points) on 16 vCPUs (AMD EPYC), summing to 63 s.", "r²SCAN relaxation (7 atoms, 288 k-points, 5 steps): 10 s on 16 vCPUs (AMD EPYC).", "r²SCAN single point with band energies (7 atoms, 320 k-points, bands at 258 k-points): 13 s on 16 vCPUs (AMD EPYC).", "r²SCAN single point with density of states (7 atoms, 135 k-points, 1,080-point k-mesh for the density of states): 14 s on 4 vCPUs (AMD EPYC).", "r²SCAN+SOC single point with density of states (7 atoms, 135 k-points, 1,080-point k-mesh for the density of states): 26 s on 16 vCPUs (AMD EPYC).", "Together these used 40 vCPU-minutes."]}}